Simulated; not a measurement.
{"formula": "Fe2B7", "space_group": "Pbam", "property": "vacancy", "of": {"defect": "B vacancy", "site": ["B", "4h", 0.0533, 0.8685, 0.5], "charge": 0}, "method": {"name": "r²SCAN supercell, relaxed in a fixed cell", "program": "dft", "known_error": "In 25 pure metals the vacancy's energy was 0.3 eV from the measured one on average and up to 1.1 eV off; no alloy or metallic compound was checked, and of magnetic compounds only two oxides, whose O vacancies were 0.3 and 0.9 eV too high."}, "notes": ["It is in an antiferromagnetic supercell of 216 atoms that repeats every 8.6 Å.", "An element's sites are numbered in the order in which the structure lists them.", "The remaining notes are on the crystal's structure and ground state.", "The measured crystal that matches it was made under high pressure, and may be only metastable at normal pressure.", "r²SCAN puts the magnetic metals Cr, Fe and Co too low in energy beside many of their compounds, so one that has been made can seem unstable, most of all where that element is among its competing phases.", "r²SCAN can give a metal moments that are too large, or that the real one lacks, and can choose the wrong order."], "caution": "Some of these results are doubtful; see the notes after them.", "values": {"formation_energy_with_its_atom_put_in_its_element_eV": 1.26, "the_same_with_no_atom_moved_eV": 1.52, "element_as": "α-rhombohedral B (space group R-3m)", "change_of_net_moment_muB": 0.3}, "structure": {"cell": {"a": 10.579, "b": 16.985, "c": 2.867}, "sites": [["Fe", "4g", 0.0319, 0.2216, 0], ["Fe", "4g", 0.11, 0.9667, 0], ["Fe", "4h", 0.1784, 0.6215, 0.5], ["Fe", "4h", 0.2336, 0.3843, 0.5], ["B", "4g", 0.0573, 0.5537, 0], ["B", "4g", 0.1004, 0.4451, 0], ["B", "4g", 0.1383, 0.838, 0], ["B", "4g", 0.1444, 0.7195, 0], ["B", "4g", 0.2078, 0.1792, 0], ["B", "4g", 0.2125, 0.2884, 0], ["B", "4g", 0.2116, 0.5223, 0], ["B", "4h", 0.0254, 0.3992, 0.5], ["B", "4h", 0.0375, 0.0478, 0.5], ["B", "4h", 0.0445, 0.7008, 0.5], ["B", "4h", 0.0533, 0.8685, 0.5], ["B", "4h", 0.1082, 0.302, 0.5], ["B", "4h", 0.124, 0.1404, 0.5], ["B", "4h", 0.194, 0.0367, 0.5]], "relaxed_in": "r²SCAN", "starting_structure": "a measured one from the Crystallography Open Database"}, "ground_state": {"method": "r²SCAN", "program": "dft", "energy_above_hull_meV_per_atom": 15, "magnetic_order": "antiferromagnetic", "kind_of_order_is_decided_in_this_method": false}, "notes_on_the_results": {"notes": ["Of the sites that DFT relaxed, the cheapest is B11.", "Relaxing moves the nearest atoms: 4 B by 0.03 Å inwards on average.", "A learned potential (PET-OMat) gave DFT its first guesses, and found no other low minimum by pushing the atoms around this vacancy. Also relaxed: B12, 0.03 eV higher (its largest move is B's 0.29 Å and its shortest new contact is B–Fe at 2.77 Å); B10, 0.22 eV higher (its largest move is B's 0.33 Å and its shortest new contact is B–Fe at 2.87 Å); B5, 0.23 eV higher (its largest move is B's 0.11 Å); B1, 0.24 eV higher; B3, 0.30 eV higher; B13, 0.35 eV higher; B14, 0.35 eV higher; B9, 0.49 eV higher; B7, 0.51 eV higher; B4, 0.71 eV higher; B6, 0.84 eV higher. Part of that comparison is only on the relaxation's coarser k-points. B2 doesn't count, since on relaxing a neighbour moves into the vacancy. A further site was relaxed only with that potential, which puts B8 higher, though it can misrank them.", "The crystal lies above a mixture that has elemental B, so B's chemical potential in it may be above the element's, which would raise the energy by as much.", "The remaining notes are on the crystal's structure and ground state.", "The magnetic order is undecided, since the lowest states are too close to rank with confidence.", "Against the structure on which the magnetic orders were first compared, the lowest one's relaxation shifts atoms by up to 0.10 Å."]}, "run_times": {"this_property": ["Choice of a supercell: 1 s on 16 vCPUs (AMD EPYC).", "The learned potential PET-OMat, relaxations of a supercell with a vacancy (215 atoms, 14 defect positions): 7.2 min on 16 vCPUs (AMD EPYC).", "r²SCAN relaxation in a fixed cell, 16 runs (12 k-points, spin-polarised): from 6.3 min (216 atoms, 4 steps) to 16 min (215 atoms, 14 steps) on 16 vCPUs (AMD EPYC), summing to 2.3 h.", "r²SCAN single point, 15 runs (spin-polarised): from 33 s (72 atoms, 36 k-points) to 6.4 min (215 atoms, 12 k-points) on 16 vCPUs (AMD EPYC), summing to 68 min.", "r²SCAN single point, 2 runs (215 atoms, 108 k-points, spin-polarised): 13 to 14 min each on 32 vCPUs (AMD EPYC).", "Together these used 72 vCPU-hours.", "Its runs, timed or not, include those on the perfect crystal, but not any shared ones behind its element's energy."]}}